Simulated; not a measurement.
{"material": "amorphous Sn₈₀Hf₁₅In₅ oxide", "nominal_atomic_percent": {"Hf": 5.04, "In": 1.68, "O": 66.39, "Sn": 26.89}, "how_its_cells_were_made": "The learned potential PET-MAD-S 1.6 cooled 6 melts of about 101 atoms (starting temperature 3300 to 3800 K) at 73 to 83 K/ps, with its pressure corrected to DFT's, to 45% of their starting temperature, and then to 300 K in a few ps. VASP, in r²SCAN+rVV10 without spin, then relaxed each glass's atoms and volume at 0 K. Springs kept the hot anions from pairing. So fast a quench leaves more disorder than a real glass has, and the composition may really crystallise or unmix.", "cell": "Number 5 of 6. One cell's values scatter about the glass's.", "atoms_in_the_cell": {"Hf": 6, "O": 68, "Sn": 28}, "structure": {"method": "A learned potential's quench, last relaxed in r²SCAN+rVV10 by our DFT code.", "cubic_cell_side_angstrom": 10.866, "positions_angstrom": {"Hf": [[0.22, 0.47, 6.26], [10.6, 6.72, 2.73], [7.32, 1.88, 9.88], [1.51, 8.08, 5.75], [3.9, 1.43, 4.18], [6.29, 0.48, 2.05]], "O": [[7.67, 10.84, 5.62], [10.67, 7.53, 6.42], [7.95, 8.24, 6.19], [1.48, 5.93, 1.66], [6.45, 5.2, 3.91], [8.34, 2.98, 8.3], [3.11, 2.03, 9.27], [5.22, 4.3, 6.69], [0.95, 3.98, 9.76], [0.13, 4.83, 7.48], [0.7, 6.75, 9.06], [3.79, 4.37, 8.97], [3.24, 9.34, 5.26], [7.72, 0.24, 8.76], [3.84, 10.39, 9.0], [5.49, 9.43, 6.62], [7.65, 3.29, 5.84], [6.32, 5.65, 9.07], [5.68, 9.55, 1.39], [0.79, 9.85, 5.17], [8.68, 6.35, 3.42], [9.73, 8.59, 3.47], [2.66, 3.39, 1.22], [2.55, 3.69, 6.8], [5.14, 10.68, 3.78], [4.24, 1.27, 6.27], [0.38, 8.27, 1.39], [3.31, 8.36, 2.62], [2.47, 0.33, 3.08], [9.14, 2.89, 10.49], [6.55, 8.13, 3.6], [10.06, 5.08, 1.42], [3.12, 8.88, 0.13], [6.41, 1.96, 3.64], [8.82, 8.39, 8.79], [10.42, 4.97, 4.6], [4.6, 1.83, 2.17], [4.19, 6.76, 4.49], [10.85, 2.64, 1.86], [2.59, 6.25, 6.7], [1.29, 7.23, 3.92], [1.67, 2.11, 4.7], [10.84, 1.24, 9.22], [0.21, 10.71, 1.91], [8.26, 5.63, 6.69], [6.31, 8.68, 9.27], [8.91, 5.79, 9.4], [1.95, 0.42, 7.35], [6.01, 6.85, 0.47], [5.97, 2.65, 8.56], [2.48, 0.53, 0.44], [5.31, 3.53, 0.29], [7.48, 1.89, 1.14], [9.8, 10.34, 7.29], [7.22, 4.63, 1.53], [3.16, 6.49, 9.89], [8.03, 10.49, 2.85], [4.47, 5.44, 1.93], [0.74, 9.67, 9.77], [10.0, 1.03, 4.5], [4.33, 3.42, 4.23], [10.72, 2.48, 6.74], [2.24, 4.84, 4.3], [5.55, 0.8, 10.75], [2.41, 8.67, 7.63], [8.84, 10.45, 0.12], [8.39, 7.67, 1.07], [8.73, 3.23, 3.5]], "Sn": [[8.86, 3.41, 1.53], [0.94, 4.17, 0.89], [1.87, 0.48, 9.38], [8.07, 1.71, 4.71], [0.86, 3.87, 5.59], [10.27, 3.17, 8.68], [7.0, 6.56, 2.31], [4.69, 8.76, 4.07], [2.05, 5.26, 8.43], [4.8, 5.38, 10.48], [8.12, 9.18, 4.48], [2.92, 6.31, 2.93], [3.85, 2.11, 0.31], [9.49, 9.45, 1.65], [5.6, 3.76, 2.63], [7.02, 4.32, 7.64], [4.16, 2.78, 7.71], [0.64, 1.3, 3.16], [7.58, 7.16, 10.03], [8.37, 4.88, 4.76], [3.81, 5.05, 5.53], [7.27, 9.58, 7.47], [2.01, 9.68, 1.7], [9.8, 6.6, 7.84], [5.0, 9.65, 10.45], [2.03, 8.12, 9.5], [9.7, 10.29, 9.24], [3.71, 10.19, 7.01]]}}, "density": {"method": "The volume that VASP's r²SCAN+rVV10 gave after the learned potential's quench.", "known_error": "It was 4% from the measured density (root mean square) in 45 oxide glasses and dense films.", "g_per_cm3": 7.1}, "thermal_conductivity": {"method": "Calculated by the harmonic theory of Allen and Feldman, in r²SCAN+rVV10 without spin, by our plane-wave PAW DFT code. That relaxed the cell's atoms again at its volume, to 0.003 eV/Å, and found its force constants by perturbation theory, at 500 eV and Γ. They were interpolated to 4×4×4 wavevectors, with the long-ranged forces of the Born charges. A mode's diffusivity sums its couplings to the others by the heat flux, and we gave that sum's delta function a Gaussian's standard deviation of 1.1 meV, which is four spacings of the lower half of the modes. The modes have Bose–Einstein statistics, and the structure is frozen at every temperature. Anharmonicity, the long free paths of sound waves, any electrons' heat and a film's interfaces are left out.", "known_error": "It usually reads low, and it failed its check on films. For about 55 bulk oxide glasses at room temperature, it gave a median 0.8 of the measured value, and 0.65 to 1.1 for eight in ten. About a quarter of those were measured as diffusivities, which we multiplied by our own heat capacities. For 19 oxide and nitride films the median was 0.8 too, but that range was 0.5 to 1.6, and it predicted the changes between one laboratory's films no better than assuming none. In–Zn and In–Ga–Zn oxides read 0.45 to 0.75, and no oxide of Hf or Zr could be checked. Other temperatures are nearly unchecked, and the cold values can be much lower still, as Si₃N₄'s was at 100 K.", "cautions": ["Some of these results are doubtful; see the notes after them."], "at_300_k_w_per_m_k": 0.844, "along_x_y_and_z_at_300_k_w_per_m_k": [0.866, 0.845, 0.82], "by_temperature_w_per_m_k": {"100 K": 0.447, "150 K": 0.6, "200 K": 0.71, "250 K": 0.788, "300 K": 0.844, "400 K": 0.913, "500 K": 0.952, "600 K": 0.974}, "notes_on_the_results": {"cautions": ["In this cell, some interpolated modes away from Γ are imaginary, and are left out."]}}, "dielectric_response": {"method": "Perturbation theory in r²SCAN+rVV10 by our DFT code, on a shifted 2×2×2 mesh, with the ions' part from the harmonic modes at Γ. One soft mode can dominate that part in a cell.", "known_error": "These weren't themselves checked against measurements. In 356 oxide cells both constants were a median 2% above those of a method in VASP, whose static constant erred by about 25% against measured oxides. That one was 1.6 to 1.8 times too high for five of nine films with much La or Zr, and only 0.4 to 0.6 of the four highest measured constants, those of Nb₂O₅, SrTa₂O₆, LaLuO₃ and a bismuth borate.", "electronic_dielectric_constant": 4.32, "static_dielectric_constant": 16.5, "mean_born_charges_e": {"Hf": 4.94, "O": -2.16, "Sn": 4.18}}, "run_times": ["r²SCAN+rVV10 relaxation, perturbation theory with a field and Allen–Feldman sums in our DFT code (102 atoms): 677 s on 16 vCPUs (AMD EPYC)."]}